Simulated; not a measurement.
{"formula": "Li2BaCd2Ge2", "space_group": "R-3m", "property": "Seebeck coefficient against doping and temperature", "of": {"carriers": "electrons"}, "method": {"name": "Boltzmann equation at a constant relaxation time, on r²SCAN's bands with spin–orbit coupling", "program": "The DFT code and BoltzTraP2 26.3.1", "known_error": "In our tests on six undoped semimetals at 300 K, it had the wrong sign in four, and missed the measured coefficients by 9 to 177 μV/K. In later tests with the DFT code on ScAs and WSi₂, whose bands overlap by over 1 eV, it had the right signs, and missed their small coefficients by up to 7 μV/K. Our only test on a doped crystal whose bands overlap by over 0.1 eV in r²SCAN was Cu₃SbSe₄, which is really a semiconductor, and there it missed measured coefficients by up to 340 μV/K. Our checks add no k-points between the lines that a note describes, so a value can occasionally be off by several times what they show, above all where many bands cross near an edge, as in a supercell."}, "notes": ["Each mass is that of one parabolic band with as many electrons and the same conductivity or Seebeck coefficient. Those are of the electrons alone, and count the undoped crystal's own among them.", "The values without an axis are for grains of all orientations side by side.", "While one sign of carrier conducts, the coefficient depends on how the relaxation time changes with energy, and not on its length. The second set of values has scattering in proportion to the density of states, which in doped crystals missed measurements by more, nearly always falling short, and sometimes had the wrong sign. Among undoped semimetals it had the measured sign in CoSi, NbP, NbAs, TaAs and ScAs, but on r²SCAN's bands not in Fe₂VAl.", "Doping only moves the Fermi level in the static crystal's bands, which is crude at 10²¹ per cm³. Phonon drag and polarons are left out, and whether the crystal can be so doped or so heated isn't calculated."], "caution": "Some of these results are doubtful; see the notes after them.", "values": {"net_doping_per_cm3": [1e+18, 1e+19, 1e+20, 1e+21], "seebeck_coefficient_microvolt_per_K": {"300 K": [-9, -9, -9, -7], "600 K": [-14, -14, -14, -12], "900 K": [-14, -14, -14, -14]}, "seebeck_coefficient_with_scattering_by_density_of_states_microvolt_per_K": {"300 K": [-21, -21, -22, -14], "600 K": [-23, -23, -24, -23], "900 K": [-20, -20, -21, -26]}, "seebeck_coefficient_by_axis_microvolt_per_K": {"a": {"300 K": [-2, -2, -3, -3], "600 K": [-2, -2, -2, -3], "900 K": [3, 3, 2, 0]}, "c": {"300 K": [-32, -32, -30, -19], "600 K": [-60, -60, -57, -38], "900 K": [-77, -77, -75, -53]}}, "conductivity_over_relaxation_time_1e18_per_ohm_m_s": {"300 K": [140, 140, 150, 160], "600 K": [150, 150, 150, 160], "900 K": [150, 150, 150, 160]}, "conductivity_over_relaxation_time_by_axis_1e18_per_ohm_m_s": {"a": {"300 K": [170, 170, 170, 180], "600 K": [170, 170, 170, 180], "900 K": [180, 180, 180, 180]}, "c": {"300 K": [91, 92, 95, 130], "600 K": [91, 92, 95, 130], "900 K": [92, 92, 95, 130]}}, "undoped_seebeck_coefficient_microvolt_per_K": {"300 K": -9, "600 K": -14, "900 K": -14}, "undoped_seebeck_coefficient_with_scattering_by_density_of_states_microvolt_per_K": {"300 K": -21, "600 K": -23, "900 K": -20}, "undoped_seebeck_coefficient_by_axis_microvolt_per_K": {"a": {"300 K": -2, "600 K": -2, "900 K": 3}, "c": {"300 K": -32, "600 K": -60, "900 K": -77}}, "undoped_conductivity_over_relaxation_time_1e18_per_ohm_m_s": {"300 K": 140, "600 K": 150, "900 K": 150}, "undoped_conductivity_over_relaxation_time_by_axis_1e18_per_ohm_m_s": {"a": {"300 K": 170, "600 K": 170, "900 K": 180}, "c": {"300 K": 91, "600 K": 91, "900 K": 92}}, "undoped_carriers_of_each_sign_per_cm3": {"300 K": 9.7e+20, "600 K": 1e+21, "900 K": 1.1e+21}, "fermi_level_above_the_conduction_band_bottom_eV": {"300 K": [0.21, 0.21, 0.22, 0.31], "600 K": [0.21, 0.21, 0.22, 0.32], "900 K": [0.22, 0.22, 0.23, 0.32]}, "conductivity_mass_in_electron_masses": {"300 K": [0.4, 0.4, 0.4, 0.46], "600 K": [0.42, 0.42, 0.42, 0.47], "900 K": [0.44, 0.44, 0.45, 0.49]}, "seebeck_mass_in_electron_masses": {"300 K": [1.3, 1.3, 1.2, 0.92], "600 K": [1.2, 1.2, 1.2, 0.95], "900 K": [1.1, 1.1, 1.1, 0.94]}, "highest_power_factor_over_relaxation_time_1e10_W_per_m_K2_s": {"300 K": 1.2, "600 K": 3.0, "900 K": 3.5}, "doping_at_that_power_factor_per_cm3": {"300 K": 5e+20, "600 K": 4e+20, "900 K": 6e+20}, "seebeck_coefficient_at_that_power_factor_microvolt_per_K": {"300 K": -9, "600 K": -14, "900 K": -15}, "overlap_of_these_bands_eV": 0.8}, "structure": {"cell": {"a": 4.6, "c": 26.249}, "sites": [["Li", "6c", 0, 0, 0.1429], ["Ba", "3a", 0, 0, 0], ["Cd", "6c", 0, 0, 0.4378], ["Ge", "6c", 0, 0, 0.2474]], "relaxed_in": "r²SCAN", "starting_structure": "a calculated one from the Open Quantum Materials Database"}, "ground_state": {"method": "r²SCAN", "program": "dft", "energy_above_hull_meV_per_atom": 0, "magnetic_order": "none"}, "notes_on_the_results": {"notes": ["The undoped crystal's own electrons and holes change the coefficient by 10 μV/K or more up to 10²¹ per cm³ at 300 K, up to 10²¹ at 600 K and up to 10²¹ at 900 K, and the second set's often at heavier doping and lower temperature too. Those values hang on the overlap, and on giving electrons and holes the same relaxation time. r²SCAN can close a real gap. HSE06 gives these bands no gap.", "The bands have an overlap of 0.80 eV, against an overlap of 0.73 eV without spin–orbit coupling. A narrow gap or an overlap can change much with the method, and these results with it.", "Within 0.3 eV of their bottom, the conduction bands have minima at the zone-boundary point k = (0, 0.5, 1) (3 valleys). Here k is in the reciprocal axes of the conventional cell. Valleys with a barrier of under 15 meV between them count as one. Where two bands cross, the interpolation can make the crossing look like a valley.", "The sums count the calculated bands' states within 1.2 eV of the band edges, with BoltzTraP2's limit on the Fermi function's argument (fd._FD_XMAX) set to 60. For the second set, our script finds the mean squared velocity at each energy in bins of 0.005 meV, on up to eight randomly shifted k-meshes.", "BoltzTraP2 interpolated the bands from 1,397 k-points that symmetry leaves distinct, and misses further points in and around the overlap by about 1 meV. The crystal's lattice planes lie up to 8.7 Å apart, so each k-point near a band edge was put on a line of 16 across the zone, at right angles to those planes. As a check, the sums were repeated with lines of half as many, and with a Fourier series that is smoother from one line to the next, and on a coarser mesh of the interpolated bands, each time with other random shifts. That changes the given tables of Seebeck coefficients and conductivities by 1% or less, with a coefficient's size taken as at least 86 μV/K and at most 500.", "If the real crystal has a gap, even HSE06 may leave it too narrow or closed, since the structure was relaxed without one, which can move the bonds that set it.", "The undoped values hang on the overlap, and the coefficient above all on the assumption that electrons and holes have the same relaxation time.", "The highest power factor is sought among the dopings of 10¹⁷ to 10²¹ per cm³ that give the coefficient the carriers' own sign, and leave the Fermi level within 0.5 eV of the overlap. At 300, 600 and 900 K its coefficient is under 100 μV/K in size, so the carriers' own conduction of heat would leave a poor thermoelectric."]}, "run_times": {"this_property": ["r²SCAN+SOC single point with band energies, 4 runs (7 atoms, 392 k-points): from 14 s (bands at 35 k-points) to 49 s (bands at 256 k-points) on 16 vCPUs, summing to 96 s.", "r²SCAN+SOC single point with band energies, 3 runs (7 atoms, 392 k-points): from 1.9 min to 2.5 min (both of those: bands at 230 k-points) on 4 vCPUs (Intel Xeon), summing to 6.5 min.", "BoltzTraP2, band interpolation and Boltzmann transport, 4 runs (7 atoms, 8 bands): from 38 s to 91 s (both of those: 1,397 irreducible k-points) on 4 vCPUs (AMD EPYC), summing to 4.6 min.", "BoltzTraP2, band interpolation and search for valleys (7 atoms, 8 bands, 714 irreducible k-points): 25 s on 4 vCPUs (AMD EPYC).", "Together these used 72 vCPU-minutes."]}}